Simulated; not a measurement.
{"formula": "C12H10Ho2O16", "space_group": "P-1", "property": "band gap", "method": {"name": "HSE06, without phonons or spin–orbit coupling", "program": "our DFT code"}, "notes": ["Real 4f levels can lie within the gap, and absorb light below it.", "Coordinates of k are in the reciprocal axes of the conventional cell.", "The remaining notes are on the crystal's structure and ground state.", "Ho is calculated as trivalent, with its 4f electrons held in the core, so their moment and levels are left out. Its PAW file is pslibrary's, regenerated with an added f projector that was set by agreement with VASP."], "values": {"band_gap_eV": 4.7, "gap_type": "indirect, but nearly direct", "valence_top_at": "zone-boundary point k = (0.5, 0, −0.5)", "conduction_bottom_at": "zone-boundary point k = (0, 0.5, 0)", "least_direct_gap_eV": 4.72, "least_direct_gap_at": "zone-boundary point k = (0, 0.5, 0)"}, "structure": {"cell": {"a": 6.009, "b": 8.525, "c": 8.834, "alpha": 110.58, "beta": 111.28, "gamma": 90.95}, "sites": [["Ho", "2i", 0.193, 0.148, 0.3145], ["H", "2i", -0.0153, 0.8385, 0.3999], ["H", "2i", 0.173, 0.7753, 0.5362], ["H", "2i", 0.2834, 0.8647, 0.9704], ["H", "2i", 0.2483, 0.5192, 0.1713], ["H", "2i", 0.3116, 0.7771, 0.7879], ["C", "2i", 0.1805, 0.2054, 0.9366], ["C", "2i", 0.3516, 0.3553, 0.9701], ["C", "2i", 0.3619, 0.5112, 0.0981], ["C", "2i", 0.3876, 0.5358, 0.5102], ["C", "2i", 0.4921, 0.3432, 0.8712], ["C", "2i", 0.4935, 0.8225, 0.2604], ["O", "2i", 0.0225, 0.8223, 0.5105], ["O", "2i", 0.0407, 0.1197, 0.7788], ["O", "2i", 0.1803, 0.1727, 0.0638], ["O", "2i", 0.1981, 0.818, 0.8421], ["O", "2i", 0.191, 0.4382, 0.4283], ["O", "2i", 0.4144, 0.9367, 0.204], ["O", "2i", 0.4532, 0.1667, 0.5855], ["O", "2i", 0.4253, 0.6913, 0.6089]], "relaxed_in": "r²SCAN+rVV10", "starting_structure": "a measured one from the Crystallography Open Database"}, "ground_state": {"method": "r²SCAN+rVV10", "program": "our DFT code", "energy_above_hull_meV_per_atom": 83, "band_gap_eV": 3.63, "magnetic_order_without_4f_moments": "none"}, "notes_on_the_results": {"on_the_method": {"known_error": "In our tests on crystals other than halides to which it gave 4 to 6 eV, HSE06 missed 14 measured band gaps by 0.4 eV on average, nearly always too narrow, and 28 edges of absorption by as much, either way."}}, "run_times": {"this_property": ["Our DFT code, HSE06 single point with band energies (40 atoms, 18 k-points, bands at 6 k-points): 3.4 min on 16 vCPUs (AMD EPYC)."]}}